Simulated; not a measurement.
{"material": "amorphous SiO₂/largely crystalline HfO₂ with an oxide layer of 75% Sc and 25% Ti", "family": "dipole layers between amorphous silica and largely crystalline hafnia", "design": {"dopant": "Ti", "codopant": "Sc", "share": 75}, "added_cations_1e14_per_cm2": {"Sc": 5.44, "Ti": 1.81}, "method": "Learned potentials made this structure. NEP89 quenched the two films, and PET-MAD relaxed them, and then, with every mass set to 25 u, melted the middle of the stack at 5000 K, held it at 3200 K for 4.5 ps, cooled it to 1400 K in 9 ps and then to 100 K, and relaxed it. r²SCAN at 500 eV (PAW, Γ point, dipole correction) then relaxed it for up to 12 steps, towards 0.12 eV/Å. Atoms tagged 0 stayed where the potentials put them, and those tagged 2 moved as one body. The undoped stacks' and crystalline oxides' values were calculated beforehand in the DFT code, with the same PAW files. A threshold shift is the vacuum step of a blank, which is the same stack with a layer of HfO₂, less this stack's.", "check_against_measurements": "This method missed its check: for six elements, differences between mean shifts were 0.32 V off, where 0.25 was allowed and predicting no change gives 0.44. That supports a large change's direction, and not its size. The other quantities are unchecked. Measured with Sc alone, in other stacks: −0.05 V for a whole film of its oxide, with fixed charge taken out (Adachi et al., ECS Transactions 11(4), 157, 2007). Measured with Ti alone, in other stacks: about +0.25 V for 1 nm of its oxide (Maeng et al., Applied Physics Letters 96, 082905, 2010).", "limits": "There is no silicon channel, gate metal or fixed charge, and the layer was put at the interface by hand. The potentials have no explicit long-range electrostatics. PET-MAD's energies favour large dipoles more than r²SCAN's do, so it probably exaggerates differences between layers. The slab's free faces can set its gap. The melt's height is fixed by an assumed volume for each oxide, which the added thickness mostly repeats.", "note": "This is one small glass. Its step scatters from glass to glass by 0.6 to 1.2 V, depending on the layer, so only the mean of many is a prediction. A state's shares are as the DFT code divides it among the atoms, and another division would give other shares.", "zero_of_the_shifts": "The blank only adds HfO₂ to HfO₂, which should shift nothing, yet its vacuum step lies 0.26 ± 0.05 V from that of the stack with no layer, for an unknown cause. So the zero of these shifts is unsure by about that much, and those from the blank were mostly more negative than the measured ones. This layer's mean shift is negative from the blank and positive from the stack with no layer, so the calculation doesn't show which way it moves a threshold.", "threshold_shift_of_all_cells_V": {"mean": -0.134, "standard_error": 0.06, "cells": 128, "mean_from_the_stack_with_no_layer": 0.131}, "r2SCAN": {"vacuum_step_hafnia_less_silica_eV": -1.167, "slab_gap_eV": 4.069, "highest_filled_state_shares": {"O": 0.96, "Si": 0.0, "Hf": 0.04, "Sc": 0.0, "Ti": 0.0}, "lowest_empty_state_shares": {"O": 0.23, "Si": 0.0, "Hf": 0.13, "Sc": 0.03, "Ti": 0.6}, "threshold_shift_V": 0.201, "largest_force_left_eV_per_angstrom": 0.88, "dopants": {"Sc": {"effective_coordination_number": 4.98, "oxygen_bond_angstrom": 2.077, "share_of_its_oxygens_on_Si": 0.44, "share_of_its_oxygens_on_Hf": 0.68}, "Ti": {"effective_coordination_number": 3.85, "oxygen_bond_angstrom": 1.824, "share_of_its_oxygens_on_Si": 0.12, "share_of_its_oxygens_on_Hf": 1.0}}, "Si_O_Si_bridges": 41, "oxygens_on_one_Si": 14, "O_O_bonds": 0}, "HSE06_on_that_structure": {"vacuum_step_hafnia_less_silica_eV": -1.27, "slab_gap_eV": 5.321}, "structure_from_the_learned_potentials": {"cell_angstrom": [10.5, 10.5, 29.0], "elements": "O Si Si Si O O O Si O O O O O O O Si O O Si Si O O Si O O Si O O Si O Si O Si O Si O O O Si O O O O O Si Si O O O Si O O O O Si O O Si O O O O O Si O Si O Si Si Si O O O O Hf O O O Hf Hf O Hf O Hf Hf O O Hf O O O O Hf O O O O Hf Hf O O O Hf O O Hf O O O O Hf O Hf Hf O O Hf Hf Hf O O O O O O O O O Hf O O Hf Hf Hf Hf O O O O Hf O O O O O O O O O Sc Sc Sc Ti Sc O Ti O O Sc O O O O Sc O", "tags": "000101011001010100111011011100010111100000010000100101010111101011000101121212111112222212121112122222221121222112121211212212111121221211222111111111111111111111111", "positions_angstrom": [[7.743, 0.365, 5.777], [9.655, 6.299, 8.396], [7.18, 1.645, 6.652], [8.368, 7.06, 11.223], [1.966, 5.513, 5.98], [2.757, 4.004, 9.884], [10.245, 7.582, 7.611], [1.999, 9.3, 10.536], [0.676, 10.268, 10.837], [6.762, 8.245, 5.583], [7.498, 1.3, 8.23], [9.921, 2.176, 10.696], [8.402, 5.485, 7.746], [7.577, 10.226, 13.17], [0.429, 5.288, 8.318], [9.335, 2.509, 12.192], [3.124, 0.401, 7.004], [3.268, 7.054, 7.742], [0.322, 7.948, 12.38], [2.583, 3.496, 11.379], [6.844, 7.361, 10.802], [9.973, 4.476, 6.026], [5.52, 6.453, 11.214], [4.79, 7.208, 12.448], [5.882, 6.712, 7.57], [0.534, 4.886, 13.177], [9.331, 8.242, 11.775], [7.212, 10.415, 10.417], [1.796, 0.036, 7.874], [5.55, 1.588, 6.453], [4.544, 6.226, 8.328], [1.459, 7.92, 11.212], [3.195, 3.532, 8.42], [9.204, 6.515, 9.936], [7.882, 5.959, 14.11], [8.612, 1.11, 18.882], [9.117, 5.388, 15.016], [1.057, 1.199, 8.768], [6.973, 10.341, 8.779], [4.412, 6.795, 5.444], [4.245, 4.676, 7.946], [9.366, 8.758, 5.592], [4.045, 2.17, 8.529], [5.838, 4.918, 11.55], [7.913, 9.271, 6.172], [8.308, 4.665, 6.348], [7.144, 5.593, 5.545], [2.264, 9.379, 8.919], [3.849, 3.076, 12.253], [2.872, 6.86, 6.164], [5.365, 10.351, 8.421], [4.584, 6.534, 9.897], [7.734, 9.245, 7.821], [3.272, 9.885, 11.284], [6.051, 6.814, 5.958], [1.935, 1.966, 11.244], [7.751, 3.126, 6.322], [7.019, 0.61, 11.924], [0.442, 9.146, 13.492], [3.291, 5.845, 14.201], [0.332, 6.496, 13.116], [1.903, 3.441, 7.408], [8.175, 6.118, 12.538], [0.908, 4.65, 6.885], [1.649, 4.563, 12.074], [4.053, 7.234, 13.889], [0.64, 10.018, 6.903], [0.274, 8.526, 6.412], [4.538, 0.976, 7.571], [0.715, 1.292, 10.344], [1.712, 7.989, 5.774], [7.704, 2.211, 12.037], [3.148, 1.347, 18.948], [2.272, 5.686, 21.735], [6.586, 9.155, 15.545], [10.245, 2.19, 21.528], [2.159, 5.161, 18.12], [2.272, 9.186, 21.738], [9.428, 6.976, 16.393], [7.203, 5.746, 19.084], [6.002, 8.513, 17.375], [3.271, 5.769, 19.683], [0.692, 10.205, 18.537], [3.738, 9.185, 23.135], [6.402, 0.442, 22.034], [7.518, 2.193, 21.736], [4.99, 5.691, 21.551], [6.402, 7.44, 22.034], [6.935, 5.539, 17.153], [5.033, 0.439, 23.508], [2.876, 0.759, 14.263], [7.848, 3.942, 23.552], [9.743, 0.505, 17.404], [5.347, 2.458, 17.382], [3.609, 3.798, 19.676], [7.515, 9.191, 21.739], [0.284, 0.387, 15.602], [3.738, 2.184, 23.136], [8.995, 2.19, 23.116], [10.287, 7.44, 23.483], [7.847, 0.443, 23.551], [10.243, 5.689, 21.528], [3.737, 5.685, 23.133], [4.99, 9.19, 21.552], [6.698, 7.541, 19.977], [6.372, 3.778, 16.095], [2.59, 7.434, 23.552], [8.166, 2.917, 16.125], [2.59, 3.935, 23.551], [5.033, 7.436, 23.509], [1.158, 0.435, 22.016], [5.201, 2.79, 14.692], [5.081, 2.374, 19.37], [1.158, 3.935, 22.014], [5.922, 0.471, 19.79], [2.59, 0.435, 23.556], [0.092, 5.708, 19.092], [8.995, 5.689, 23.116], [1.744, 9.465, 15.154], [9.026, 6.965, 18.392], [10.288, 3.937, 23.484], [5.264, 7.551, 15.018], [10.285, 0.44, 23.484], [5.033, 3.939, 23.51], [4.882, 6.405, 18.757], [4.991, 2.192, 21.553], [10.496, 5.338, 17.049], [1.004, 4.37, 14.653], [5.547, 9.063, 19.312], [1.47, 6.976, 19.871], [2.273, 2.184, 21.738], [4.007, 1.535, 15.741], [1.157, 7.436, 22.014], [8.994, 9.189, 23.116], [2.593, 5.121, 15.944], [7.517, 5.69, 21.737], [5.448, 0.166, 15.526], [6.334, 3.937, 19.848], [7.848, 7.44, 23.55], [6.402, 3.941, 22.034], [10.243, 9.19, 21.528], [0.471, 8.082, 16.038], [0.064, 2.453, 17.705], [2.906, 10.308, 16.684], [8.836, 4.568, 19.356], [3.177, 7.049, 16.656], [7.893, 7.442, 14.904], [6.697, 4.854, 14.264], [8.413, 9.878, 16.117], [5.795, 3.399, 12.765], [9.404, 10.355, 14.156], [9.95, 3.68, 15.975], [4.883, 6.759, 16.849], [3.558, 0.921, 12.404], [0.813, 3.88, 19.899], [2.506, 10.207, 18.438], [2.677, 3.077, 16.453], [4.592, 4.993, 16.354], [2.053, 3.08, 18.399], [9.724, 4.01, 12.673], [9.883, 1.516, 13.302], [3.026, 8.459, 14.035], [5.528, 1.149, 12.189], [9.452, 2.685, 19.588], [3.606, 8.949, 19.13]]}, "structure_after_r2SCAN": {"cell_angstrom": [10.5, 10.5, 29.0], "elements": "O Si Si Si O O O Si O O O O O O O Si O O Si Si O O Si O O Si O O Si O Si O Si O Si O O O Si O O O O O Si Si O O O Si O O O O Si O O Si O O O O O Si O Si O Si Si Si O O O O Hf O O O Hf Hf O Hf O Hf Hf O O Hf O O O O Hf O O O O Hf Hf O O O Hf O O Hf O O O O Hf O Hf Hf O O Hf Hf Hf O O O O O O O O O Hf O O Hf Hf Hf Hf O O O O Hf O O O O O O O O O Sc Sc Sc Ti Sc O Ti O O Sc O O O O Sc O", "tags": "000101011001010100111011011100010111100000010000100101010111101011000101121212111112222212121112122222221121222112121211212212111121221211222111111111111111111111111", "positions_angstrom": [[7.743, 0.365, 5.777], [9.655, 6.299, 8.396], [7.18, 1.645, 6.652], [8.398, 6.931, 11.254], [1.966, 5.513, 5.98], [2.77, 3.985, 9.874], [10.245, 7.582, 7.611], [2.021, 9.215, 10.531], [0.74, 10.212, 10.863], [6.762, 8.245, 5.583], [7.498, 1.3, 8.23], [9.898, 1.963, 10.77], [8.402, 5.485, 7.746], [7.799, 10.284, 12.947], [0.429, 5.288, 8.318], [9.372, 2.541, 12.198], [3.124, 0.401, 7.004], [3.268, 7.054, 7.742], [0.374, 7.818, 12.407], [2.609, 3.514, 11.378], [6.886, 7.295, 10.854], [9.973, 4.476, 6.026], [5.551, 6.383, 11.197], [4.793, 7.092, 12.431], [5.882, 6.712, 7.57], [0.636, 4.772, 13.152], [9.368, 8.084, 11.852], [7.313, 10.371, 10.358], [1.796, 0.036, 7.874], [5.55, 1.588, 6.453], [4.544, 6.226, 8.328], [1.464, 7.824, 11.193], [3.195, 3.532, 8.42], [9.224, 6.474, 9.936], [8.174, 5.54, 14.088], [9.066, 0.357, 18.586], [9.51, 4.907, 14.788], [1.057, 1.199, 8.768], [6.973, 10.341, 8.779], [4.412, 6.795, 5.444], [4.245, 4.676, 7.946], [9.366, 8.758, 5.592], [4.045, 2.17, 8.529], [5.892, 4.843, 11.478], [7.913, 9.271, 6.172], [8.308, 4.665, 6.348], [7.144, 5.593, 5.545], [2.264, 9.379, 8.919], [3.876, 3.037, 12.222], [2.872, 6.86, 6.164], [5.365, 10.351, 8.421], [4.608, 6.528, 9.89], [7.734, 9.245, 7.821], [3.301, 9.765, 11.293], [6.051, 6.814, 5.958], [1.934, 1.974, 11.243], [7.751, 3.126, 6.322], [7.124, 0.644, 11.792], [0.485, 9.064, 13.463], [3.514, 5.422, 14.112], [0.467, 6.423, 13.285], [1.903, 3.441, 7.408], [8.229, 5.942, 12.53], [0.908, 4.65, 6.885], [1.751, 4.688, 11.985], [4.155, 6.883, 13.902], [0.64, 10.018, 6.903], [0.274, 8.526, 6.412], [4.538, 0.976, 7.571], [0.752, 1.231, 10.355], [1.712, 7.989, 5.774], [7.753, 2.253, 11.976], [3.685, 0.695, 18.754], [2.689, 4.895, 21.533], [6.853, 8.608, 15.526], [10.662, 1.4, 21.327], [2.574, 4.379, 17.985], [2.69, 8.396, 21.536], [10.019, 6.55, 16.173], [7.71, 4.975, 18.946], [6.365, 7.952, 17.284], [3.685, 4.993, 19.562], [1.182, 9.845, 18.708], [4.156, 8.394, 22.934], [6.82, -0.348, 21.832], [7.935, 1.403, 21.534], [5.407, 4.901, 21.35], [6.82, 6.65, 21.832], [7.167, 4.882, 17.103], [5.45, -0.352, 23.306], [3.078, 0.46, 14.091], [8.266, 3.152, 23.35], [10.231, -0.29, 17.211], [5.711, 1.828, 17.159], [4.116, 3.065, 19.474], [7.932, 8.401, 21.537], [0.413, 0.477, 15.412], [4.155, 1.394, 22.934], [9.412, 1.4, 22.914], [10.705, 6.65, 23.281], [8.264, -0.347, 23.349], [10.661, 4.899, 21.327], [4.154, 4.895, 22.932], [5.407, 8.4, 21.351], [7.18, 6.759, 19.786], [6.699, 3.262, 15.958], [3.007, 6.644, 23.35], [8.485, 2.438, 15.939], [3.008, 3.145, 23.35], [5.451, 6.646, 23.307], [1.576, -0.355, 21.815], [5.464, 2.352, 14.519], [5.541, 1.611, 19.179], [1.576, 3.145, 21.812], [6.355, -0.31, 19.604], [3.007, -0.356, 23.355], [0.624, 4.97, 18.725], [9.412, 4.899, 22.914], [1.94, 9.418, 14.913], [9.501, 6.263, 18.042], [10.706, 3.146, 23.283], [5.441, 7.096, 14.952], [10.703, -0.35, 23.282], [5.451, 3.148, 23.308], [5.119, 5.981, 18.68], [5.408, 1.402, 21.351], [11.283, 5.064, 16.591], [1.282, 3.881, 14.357], [5.896, 8.266, 19.219], [1.875, 6.208, 19.674], [2.69, 1.394, 21.536], [4.392, 1.059, 15.605], [1.575, 6.646, 21.812], [9.411, 8.399, 22.914], [2.779, 4.548, 15.792], [7.934, 4.9, 21.535], [5.636, -0.448, 15.247], [6.827, 3.177, 19.644], [8.266, 6.649, 23.349], [6.82, 3.15, 21.833], [10.661, 8.4, 21.327], [0.523, 8.355, 16.282], [0.48, 1.841, 17.537], [3.086, 9.963, 16.497], [9.367, 3.87, 19.01], [3.364, 6.466, 16.586], [8.206, 6.943, 15.003], [6.979, 4.444, 14.202], [8.612, 9.617, 15.814], [5.866, 3.307, 12.672], [9.415, 10.35, 14.089], [10.387, 2.552, 15.453], [5.067, 6.178, 16.75], [3.666, 0.9, 12.244], [1.269, 3.147, 19.71], [2.9, 9.621, 18.278], [2.943, 2.492, 16.221], [4.845, 4.451, 16.247], [2.466, 2.332, 18.212], [9.879, 4.042, 12.373], [9.845, 1.794, 13.54], [3.037, 8.026, 14.157], [5.612, 1.137, 11.975], [9.926, 1.947, 19.321], [3.961, 8.357, 18.929]]}, "run_times": ["melt and quench of 2 cells with the learned potential PET-MAD, 64 runs (165 atoms): 2,443 to 5,454 s each on 4 vCPUs (AMD EPYC, Intel Xeon).", "r²SCAN relaxation, 128 runs (165 atoms): 82 to 1,142 s each on 16 vCPUs (AMD EPYC, Intel Xeon).", "HSE06 single point, 4 runs (165 atoms): 401 to 666 s each on 16 vCPUs (AMD EPYC)."]}